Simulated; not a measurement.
{"formula": "TlCu2OsCl8", "space_group": "P-1", "property": "relaxed structure and formation energy", "method": {"name": "r²SCAN+U+rVV10 (U = 3 eV on Cu)", "program": "our DFT code", "known_error": "On oxides, oxysalts and halides of mono- and divalent Cu in our tests, each left out of the fit of its elements' energies, it missed measured formation enthalpies by 0.02 eV per atom on average. Its competing phases and elements may have used any of our builds. Put on one zero, their energies agreed within 0.13 meV per atom in nine of ten, but about one magnetic run in fifty ended in another state."}, "notes": ["The values with spin–orbit coupling rest on a further run, with no atom moved and the spins started along c. All the others leave it out. In our tests on six compounds, our DFT code and VASP differed by 0.01 eV per atom on average in the coupling's effect on the formation energy.", "The hull is built from a list of measured and predicted phases of these elements, in the same method. Most of those were relaxed by a learned potential and then loosely by DFT, which in a few left the potential's cell as it was.", "The energies of the metals with a U, and of O₂, F₂ and Cl₂, each have a shift that is fitted to measured formation enthalpies.", "A label such as Cl1 counts that element's sites, in the structure's order.", "The formation energy is relative to hcp Tl, Cu's fitted energy, hcp Os and Cl₂'s fitted energy.", "Our list of phases has no other structure of this formula, so none was compared.", "The magnetic orders were compared without spin–orbit coupling, which is strong on Os, and can change which is lowest.", "r²SCAN+U+rVV10 can choose the wrong magnetic order, or give one to a crystal that really has none."], "caution": "Some of these results are doubtful; see the notes after them.", "structure": {"cell": {"a": 5.922, "b": 6.466, "c": 8.047, "alpha": 72.69, "beta": 80.7, "gamma": 85.3}, "sites": [["Tl", "1a", 0, 0, 0], ["Cu", "2i", 0.4741, 0.5241, 0.8115], ["Os", "1g", 0, 0.5, 0.5], ["Cl", "2i", 0.076, 0.5149, 0.7747], ["Cl", "2i", 0.1642, 0.8291, 0.3698], ["Cl", "2i", 0.3501, 0.3135, 0.4619], ["Cl", "2i", 0.5101, 0.7729, 0.9579]], "relaxed_in": "r²SCAN+U+rVV10 (U = 3 eV on Cu)", "before_relaxation": {"source": "a calculated one from the Alexandria database", "space_group": "P-1", "cell": {"a": 6.105, "b": 6.996, "c": 8.337, "alpha": 71.13, "beta": 83.66, "gamma": 87.08}, "sites": [["Tl", "1a", 0, 0, 0], ["Cu", "2i", 0.4815, 0.5243, 0.8169], ["Os", "1g", 0, 0.5, 0.5], ["Cl", "2i", 0.1101, 0.4862, 0.7664], ["Cl", "2i", 0.1579, 0.815, 0.3765], ["Cl", "2i", 0.3315, 0.338, 0.4414], ["Cl", "2i", 0.4748, 0.7619, 0.9591]]}}, "values": {"formation_energy_eV_per_atom": -0.747, "energy_above_hull_meV_per_atom": 40, "band_gap_eV": 0.0, "states_at_fermi_level_per_eV_per_atom": 0.18, "unenhanced_sommerfeld_coefficient_mJ_per_K2_per_mol_of_atoms": 0.42, "density_g_per_cm3": 4.61, "volume_Å3_per_atom": 24.17, "magnetic_order": "antiferromagnetic", "kind_of_order_is_decided_in_this_method": true, "net_moment_μB_per_formula_unit": 0.0, "formation_energy_with_spin_orbit_eV_per_atom": -0.735, "band_gap_with_spin_orbit_eV": 0.0, "states_at_fermi_level_with_spin_orbit_per_eV_per_atom": 0.22, "dimensions_of_bonding": 3, "is_polar": false, "nearest_neighbours_Å": {"Cu–Cl": 2.25, "Os–Cl": 2.29, "Tl–Cl": 3.13}, "neighbours": {"Tl": "8 Cl at 3.13 to 3.46 Å [2 more Cl at 4.03 Å]", "Cu": "4 Cl at 2.25 to 2.43 Å [CuCl₄, with angles of 97 to 143°]", "Os": "6 Cl (2 at 2.29, 2 at 2.33 and 2 at 2.36 Å) [OsCl₆ octahedron]", "Cl1": "1 Os at 2.36 Å, 1 Cu at 2.43 Å (Os–Cl–Cu 118°) and 1 Tl at 3.31 Å", "Cl2": "1 Os at 2.29 Å and 1 Tl at 3.13 Å (Os–Cl–Tl 105°)", "Cl3": "1 Cu at 2.26 Å and 1 Os at 2.33 Å (Cu–Cl–Os 107°)", "Cl4": "2 Cu at 2.25 and 2.30 Å (83° apart) and 2 Tl at 3.26 and 3.46 Å"}, "shortest_distances_of_other_pairs_Å": {"Cu–Cu": 3.02, "Cu–Os": 3.69}, "lowest_mixture_of_other_formulas": [{"formula": "CuCl2", "space_group": "C2/m", "share_of_atoms": 0.5, "formation_energy_eV_per_atom": -0.754, "structure_is_from": "the Materials Project"}, {"formula": "Tl2OsCl6", "space_group": "I4/mmm", "share_of_atoms": 0.375, "formation_energy_eV_per_atom": -0.93, "structure_is_by_analogy": true}, {"formula": "OsCl4", "space_group": "Cmmm", "share_of_atoms": 0.104, "formation_energy_eV_per_atom": -0.587, "structure_is_from": "the Materials Project"}, {"formula": "Os", "share_of_atoms": 0.021}], "energy_above_that_mixture_meV_per_atom": 40}, "notes_on_the_results": {"notes": ["DFT reaches this structure both by itself and after a learned potential has taken the relaxation's first steps. No distortion of lower symmetry was looked for, except any that an order of spins or orbitals brings, so the crystal may be unstable against one.", "The states at the Fermi level are averaged over about 0.1 eV. Its bands overlap so little that this average may be what gives it most of them, so they and the Sommerfeld coefficient are only rough.", "Through its 8 Cl, Tl shares edges with 2 Tl, 2 Cu and 2 Os, and corners with 6 Cu. Through its 4 Cl, Cu shares edges with 1 Tl and 1 Cu, and corners with 3 Tl and 2 Os. Through its 6 Cl, Os shares edges with 2 Tl, and corners with 4 Cu.", "Occupations of the d shells' natural orbitals, out of 1 for each spin, with U = 3 eV on Cu: Cu, majority 1.00 × 2, 0.99 × 3 and minority 1.00, 0.99 × 3, 0.79.", "The electrons with a U may settle in several states, and this is the lowest that a search found in this cell.", "It has no gap, as the valence and conduction bands overlap, by at least 0.05 eV.", "With spin–orbit coupling it has no gap, as the valence and conduction bands overlap by at least 0.04 eV. Without it there is none, as they overlap by at least 0.05 eV. The two overlaps come from different k-points, so a change in them needn't all be the coupling's.", "The crystal comes out as a metal with its U, which suits insulators: a U favours moments, and an order of charges or orbitals that would open a gap can be missed."]}, "run_times": {"relaxation_and_ground_state": ["The learned potential PET-MAD, first guess at the structure, which DFT may not use (12 atoms): 15 s on 4 vCPUs (AMD EPYC).", "Our DFT code, r²SCAN+U+rVV10 single point, 36 runs: from 7 s (12 atoms, 60 k-points, spin-polarised, light settings) to 42 s (24 atoms, 40 k-points, spin-polarised, light settings) on 16 vCPUs, summing to 12 min.", "Our DFT code, r²SCAN+U+rVV10 search for the lowest filling of the orbitals, 2 runs (spin-polarised, light settings): 70 s (12 atoms, 12 k-points) and 77 s (24 atoms, 6 k-points) on 4 vCPUs (Intel Xeon).", "Our DFT code, r²SCAN+U+rVV10 relaxation, 5 runs (spin-polarised): from 11 s (12 atoms, 48 k-points, 5 steps) to 77 s (24 atoms, 168 k-points, 5 steps) on 16 vCPUs, summing to 4.2 min.", "Our DFT code, r²SCAN+U+rVV10 single point with band energies, 3 runs (24 atoms, 168 k-points, spin-polarised): from 64 s (bands at 45 k-points) to 3.0 min (bands at 249 k-points) on 16 vCPUs, summing to 5.2 min.", "Our DFT code, r²SCAN+U+rVV10 single point with density of states (24 atoms, 40 k-points, 320-point k-mesh for the density of states, spin-polarised): 76 s on 16 vCPUs (Intel Xeon).", "Our DFT code, r²SCAN+U+rVV10+SOC single point with density of states (24 atoms, 40 k-points, 320-point k-mesh for the density of states): 4.9 min on 16 vCPUs (Intel Xeon).", "Our DFT code, r²SCAN+U+rVV10+SOC single point with band energies (24 atoms, 40 k-points, bands at 15 k-points): 2.9 min on 16 vCPUs (Intel Xeon).", "Together these used 8.3 vCPU-hours."]}}